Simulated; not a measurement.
{"formula": "DyCu3Ga2", "space_group": "P6/mmm", "property": "orbital make-up of the electronic states", "method": {"name": "r²SCAN, with Löwdin's projections of the states", "program": "our DFT code", "known_error": "In our tests on 61 crystals, our DFT code and VASP agreed within 0.05 eV on a centre and 1 point on a share nine times in ten, but another choice of orbitals often changes a share by 10 to 60% of itself, and typically moves a centre by 0.1 eV, or by 0.3 for an early metal's d and 0.7 for a metal's p."}, "notes": ["Our DFT code projects the states on free atoms' orbitals, made orthogonal by Löwdin's method, and our own script averages over energy, so counts and shares are approximate.", "A shell's centre is the mean energy of the middle 80% of its filled states, over all its element's atoms, and its marks are the means around their 10% and 90% points. Its count includes its share of the bonds, so a formally empty shell has one too.", "Energies are from the Fermi level, and states are counted down to −12 eV, or −17 for Dy 5d, Ga 4s and Ga 4p. A shell may have gaps between its marks, so its centre is a mean and needn't be a level. Weight in a distant band can pull a mark far out, and the centre too.", "Densities of states are of both spins, and are converged to about 5%, except beside narrow peaks and in dips. Those at the Fermi level are averaged over about 0.1 eV, so beside a steep edge they take in its tail.", "The rest of the states lies in shells that aren't named, such as most elements' outer s, or in no orbital, as between the atoms. Most metals' empty p shells aren't projected on, so their neighbours' counts and shares take in part of that weight.", "The d shell of Dy is wide enough to take in part of the neighbours' states, so its weight in the filled states and at the Fermi level can be too high.", "The remaining notes are on the crystal's structure and ground state.", "A real form can lie above another if it is made at high pressure or temperature. DFT can also misrank two forms, as r²SCAN puts rutile above anatase, and hcp Co above bcc.", "Dy is calculated as trivalent, with its 4f electrons held in the core, so their moment and levels are left out. Its PAW file is pslibrary's, regenerated with an added f projector that was set by agreement with VASP."], "structure": {"cell": {"a": 5.24, "c": 3.925}, "sites": [["Dy", "1a", 0, 0, 0], ["Cu", "3g", 0.5, 0, 0.5], ["Ga", "2c", "1/3", "2/3", 0]], "relaxed_in": "r²SCAN", "starting_structure": "a calculated one from the Materials Project"}, "values": {"filled_shells": {"Dy 5d": {"electrons_per_atom": 2.3, "centre_eV": -2.38, "lower_mark_eV": -7.1, "upper_mark_eV": -0.3}, "Cu 3d": {"electrons_per_atom": 9.7, "centre_eV": -3.42, "lower_mark_eV": -4.4, "upper_mark_eV": -2.4}, "Ga 4s": {"electrons_per_atom": 1.2, "centre_eV": -7.18, "lower_mark_eV": -9.7, "upper_mark_eV": -2.2}, "Ga 4p": {"electrons_per_atom": 2.6, "centre_eV": -3.52, "lower_mark_eV": -7.3, "upper_mark_eV": -0.6}}, "states_at_the_fermi_level_per_eV_per_atom": 0.41, "mean_states_per_eV_per_atom_in_ranges_from_the_fermi_level": {"−1.5 to 0 eV": 0.44, "−0.3 to 0 eV": 0.42, "0 to 0.3 eV": 0.4, "0 to 1.5 eV": 0.37}, "shares_at_the_fermi_level_percent": {"Dy 5d": 37, "Ga 4p": 30, "Cu 3d": 13, "Ga 4s": 3, "the rest": 16}, "states_at_the_fermi_level_per_eV_per_atom_of_its_element": {"Dy 5d": 0.91, "Cu 3d": 0.11, "Ga 4s": 0.036, "Ga 4p": 0.37}}, "ground_state": {"method": "r²SCAN", "program": "our DFT code", "energy_above_hull_meV_per_atom": 68, "magnetic_order_without_4f_moments": "none"}, "notes_on_the_results": {"notes": ["Within 1.5 eV of the Fermi level the density of states, per eV and atom and averaged over about 0.1 eV, is highest (0.61) at −0.60 eV. It stays above half of that from −1.38 to +0.83 eV. Within 1.5 eV of the Fermi level it is lowest (0.22) at +0.95 eV.", "The remaining notes are on the crystal's structure and ground state.", "The crystal lies 68 meV per atom above another structure of this formula, one built by analogy with a form of ErCu₃Ga₂, in space group Cmmm."]}, "run_times": {"this_property": ["Our DFT code, r²SCAN single point with density of states (6 atoms, 576 k-points, 3,825-point k-mesh for the density of states): 32 s on 4 vCPUs (AMD EPYC)."]}}